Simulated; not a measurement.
{"material": "amorphous In₂₀As₈Te₇₂", "family": "infrared chalcogenide glasses", "design": {"base": "Te", "second": "As", "second_percent": 8, "third": "In", "third_percent": 20, "fourth": null, "fourth_percent": 0}, "nominal_atomic_percent": {"As": 8.0, "In": 20.0, "Te": 72.0}, "method": "One cell of this glass, which learned potentials quenched from the melt and DFT then relaxed. One cell's values scatter about the glass's. The melts were cooled under a load, which was chosen to bring six trial glasses near their measured densities. So fast a quench leaves more disorder than a real glass has, and the composition may really crystallise or unmix. VASP then calculated the cells in r²SCAN+rVV10 at one k-point, without spin. A learned potential proposes how the ions follow a strain or a field, and directions in which it slides are pinned. That can leave one cell's modulus a fifth too high. The moduli are Voigt's averages, an upper bound. Neighbours are counted within 0.4 Å of the sum of their covalent radii but not across four-membered rings, and their means are over the atoms. The mean bond length averages each kind of bond's median. The formation energy is from the elements' crystals and molecules, with no correction. The electrons' responses are plain r²SCAN's. The spectrum is of independent electrons on a finer mesh, with the empty bands raised by HSE06's shift. Tauc's line is fitted where α is 100,000 to 400,000 per cm. The index is at 1550 nm, from that spectrum alone. The index leaves out the defects' absorption, below the Tauc gap or under 0.25 eV in r²SCAN. A nearly gapless cell's index can be a fifth from the others'.", "check_against_measurements": {"summary": "Against measurements on chalcogenide films and glasses, this method's mean error, and its root-mean-square error in a change, were: density 3% low and 4% (32 cases, and 1 with no value); Young's modulus 14% low and 20% (32 cases); index 7% high and 11% (18 cases); dielectric constant κ 4% high and 24% (8 cases, and 2 with no value); Tauc gap 22% low and 29% (27 cases). Over amorphous materials of all sorts, they were 1% high and 2% for 50 bond lengths, and 1% high and 13% for 53 coordination numbers. Between like materials the Tauc gap did no better than predicting no change. There were too few cases to judge dielectric constant κ. No formation energy or thermal conductivity was compared.", "properties": {"density": {"bar": "met", "least_change_taken_as_resolved": "10%"}, "Young's modulus": {"bar": "missed, with an error in a change of 20%, against a bar of 13% and 44% for predicting no change", "least_change_taken_as_resolved": "22%"}, "refractive index": {"bar": "missed, with an error in a change of 11%, against a bar of 3.5% and 22% for predicting no change", "least_change_taken_as_resolved": "13%"}, "mean bond length": {"bar": "missed, with an error in a change of 2.7% among films, against a bar of 2% and 22% for predicting no change", "least_change_taken_as_resolved": "4%"}, "mean coordination number": {"bar": "missed, with an error in a change of 13% (15% among films), against a bar of 10% and 69% for predicting no change", "least_change_taken_as_resolved": "17%"}}, "failed": {"Tauc gap, between like materials": "an error in a change of 29%, against a bar of 9% and 24% for predicting no change"}}, "atoms_in_the_cell": {"As": 8, "In": 20, "Te": 72}, "density_g_per_cm3": 5.732, "youngs_modulus_gpa": 24.101, "mean_coordination": 2.92, "mean_bond_length_angstrom": 2.837, "formation_energy_ev_per_atom": -0.105, "static_dielectric_constant": 27.467, "refractive_index": 4.268, "tauc_gap_ev": 0.769, "bulk_modulus_gpa": 17.248, "shear_modulus_gpa": 9.51, "electronic_dielectric_constant": 15.181, "hse06_gap_between_levels_at_gamma_ev": 1.004, "failures": [], "structure_from_the_learned_potential": {"cubic_cell_side_angstrom": 14.995, "positions_angstrom": {"As": [[13.783, 10.812, 12.023], [14.368, 1.674, 14.126], [9.542, 3.996, 14.948], [5.414, 8.19, 6.62], [8.529, 5.974, 5.445], [9.443, 1.499, 7.315], [10.552, 14.787, 8.723], [8.717, 11.842, 2.51]], "In": [[2.337, 4.392, 14.247], [5.414, 12.138, 3.153], [9.68, 10.771, 9.288], [3.392, 0.159, 4.458], [5.771, 14.586, 8.791], [12.579, 13.366, 2.605], [11.393, 6.884, 12.568], [0.802, 2.659, 7.55], [9.435, 7.47, 1.743], [8.355, 13.74, 11.544], [10.655, 0.085, 14.591], [3.829, 6.077, 2.803], [1.736, 13.522, 8.107], [6.663, 2.866, 5.951], [12.372, 4.159, 7.101], [10.13, 11.172, 13.824], [10.966, 12.109, 5.736], [3.689, 7.881, 13.662], [14.17, 10.449, 8.208], [14.472, 4.012, 11.082]], "Te": [[0.994, 0.244, 5.966], [3.97, 2.256, 2.571], [8.861, 13.049, 7.618], [2.707, 12.748, 3.232], [14.496, 7.728, 3.503], [11.383, 5.536, 2.604], [11.529, 9.798, 7.433], [13.759, 0.923, 2.846], [0.4, 10.91, 5.689], [8.531, 2.87, 12.851], [9.923, 3.725, 8.632], [8.292, 13.489, 14.364], [0.701, 0.002, 0.678], [11.401, 1.593, 5.48], [7.94, 8.108, 7.182], [4.429, 5.84, 7.422], [4.27, 4.16, 4.988], [12.619, 14.376, 7.009], [13.663, 0.09, 12.163], [6.453, 12.076, 10.017], [14.314, 12.994, 9.413], [4.046, 6.671, 11.116], [11.661, 2.116, 1.343], [13.06, 10.96, 3.987], [1.816, 9.214, 1.908], [6.04, 4.703, 11.651], [14.655, 3.994, 5.259], [7.725, 1.089, 10.123], [5.212, 0.85, 13.243], [6.386, 14.711, 2.327], [7.818, 9.541, 13.115], [8.731, 10.289, 4.648], [7.27, 7.071, 3.448], [12.511, 9.216, 13.729], [3.748, 10.413, 14.988], [4.499, 12.401, 11.995], [5.848, 0.127, 6.005], [14.115, 6.264, 1.062], [7.54, 3.394, 1.578], [1.155, 6.376, 5.25], [10.518, 10.127, 1.577], [1.772, 4.076, 2.027], [0.57, 11.135, 14.024], [13.284, 6.569, 8.356], [10.673, 7.137, 9.909], [8.794, 3.192, 4.066], [1.037, 6.825, 13.721], [8.928, 6.548, 14.103], [4.357, 14.399, 0.397], [0.778, 5.711, 9.253], [2.514, 10.453, 11.144], [1.665, 13.548, 13.255], [3.208, 2.757, 8.933], [6.336, 11.271, 5.697], [3.228, 11.348, 7.008], [1.4, 2.391, 12.515], [13.464, 2.238, 9.103], [3.874, 9.344, 8.929], [7.03, 4.58, 8.22], [3.54, 8.61, 4.001], [11.11, 6.664, 5.124], [5.382, 6.484, 0.463], [6.178, 10.139, 1.301], [5.153, 3.646, 14.163], [10.855, 12.345, 11.249], [12.844, 4.65, 13.283], [14.832, 8.916, 10.541], [9.972, 13.945, 3.599], [12.468, 12.951, 14.87], [11.068, 1.302, 12.097], [3.239, 0.115, 9.979], [8.122, 8.654, 10.464]]}}, "structure_relaxed_by_dft": {"cubic_cell_side_angstrom": 15.184, "positions_angstrom": {"As": [[13.934, 11.004, 12.076], [14.479, 1.556, 14.312], [10.195, 4.311, 14.86], [5.498, 8.364, 6.841], [8.871, 5.934, 5.538], [9.444, 1.365, 7.369], [10.694, 14.861, 8.725], [8.881, 11.613, 2.476]], "In": [[2.309, 4.442, 14.483], [5.614, 12.501, 3.131], [9.915, 10.968, 9.396], [3.435, 0.237, 4.574], [5.838, 14.92, 8.971], [12.609, 13.498, 2.621], [11.523, 7.092, 12.614], [0.895, 2.727, 7.695], [9.582, 7.416, 1.693], [8.371, 13.889, 11.689], [10.734, 15.163, 14.699], [3.491, 6.585, 2.737], [1.793, 13.78, 8.276], [6.601, 3.021, 5.946], [12.618, 4.221, 7.397], [10.216, 11.331, 13.95], [10.98, 12.102, 5.757], [3.902, 7.909, 13.983], [14.364, 10.725, 8.303], [14.628, 4.016, 11.168]], "Te": [[1.038, 0.301, 6.099], [4.036, 2.41, 2.68], [8.898, 13.131, 7.723], [2.874, 12.967, 3.334], [14.702, 7.917, 3.522], [11.602, 5.522, 2.558], [11.736, 9.876, 7.57], [13.806, 0.869, 2.784], [0.381, 11.13, 5.756], [8.604, 2.773, 13.415], [10.046, 3.645, 8.536], [8.331, 13.653, 14.519], [0.582, 15.059, 0.67], [11.162, 1.253, 5.341], [8.132, 8.247, 7.139], [4.551, 5.975, 7.543], [4.234, 4.289, 5.031], [12.593, 14.411, 6.893], [13.874, 15.174, 12.291], [6.452, 12.324, 10.139], [14.606, 13.185, 9.625], [4.139, 6.753, 11.4], [11.277, 1.804, 1.624], [13.208, 11.108, 4.005], [2.1, 9.227, 2.027], [6.043, 4.837, 12.058], [14.747, 4.009, 5.379], [7.913, 1.13, 10.292], [5.239, 0.977, 13.415], [6.431, 15.174, 2.369], [7.847, 9.834, 13.13], [8.817, 10.151, 4.683], [7.499, 6.735, 3.412], [12.617, 9.412, 13.779], [3.771, 10.443, 0.095], [4.363, 12.704, 12.03], [5.888, 0.232, 6.132], [14.292, 6.481, 1.128], [8.42, 2.967, 1.182], [0.938, 6.44, 5.413], [10.726, 10.034, 1.511], [1.809, 4.17, 2.116], [0.564, 11.238, 14.043], [13.388, 6.613, 8.681], [10.473, 7.133, 10.049], [8.927, 3.255, 4.31], [1.143, 6.96, 14.041], [9.062, 6.664, 14.172], [4.401, 14.768, 0.456], [0.772, 5.709, 9.338], [2.475, 10.566, 11.28], [1.706, 13.695, 13.466], [3.315, 2.819, 9.078], [6.633, 11.551, 5.636], [3.193, 11.628, 7.047], [1.311, 2.422, 12.78], [13.717, 2.144, 9.194], [3.875, 9.744, 9.038], [7.087, 4.726, 8.2], [4.152, 8.683, 4.532], [11.404, 6.697, 5.064], [5.488, 6.525, 0.697], [6.442, 10.69, 1.154], [5.134, 3.726, 14.498], [10.931, 12.614, 11.385], [12.971, 4.811, 13.301], [14.963, 9.063, 10.628], [9.914, 13.906, 3.55], [12.528, 13.0, 15.051], [11.368, 1.263, 12.302], [3.28, 0.181, 10.198], [8.19, 8.925, 10.497]]}}, "run_times": ["melt and quench on a learned NEP in LAMMPS, and an anneal on PET-MAD-S 1.6, 6 runs (100 atoms): 809 to 881 s each on 4 vCPUs (AMD EPYC).", "r²SCAN+rVV10 relaxation in VASP, 6 runs (100 atoms): 652 to 1,011 s each on 16 vCPUs (AMD EPYC).", "r²SCAN response to a field in VASP, with no result, 2 runs: 69 to 5,965 s each on 16 vCPUs (AMD EPYC).", "r²SCAN+rVV10 elastic constants in VASP, 6 runs (100 atoms): 813 to 1,135 s each on 16 vCPUs (AMD EPYC, Intel Xeon).", "HSE06 levels in VASP, 4 runs (100 atoms): 190 to 252 s each on 16 vCPUs (AMD EPYC, Intel Xeon).", "r²SCAN optical spectrum in VASP, 4 runs (100 atoms): 501 to 731 s each on 16 vCPUs (AMD EPYC, Intel Xeon).", "r²SCAN response to a field in VASP, 2 runs (100 atoms): 1,315 to 3,164 s each on 16 vCPUs (Intel Xeon).", "r²SCAN+rVV10 force constants in VASP, 2 runs (100 atoms): 789 to 974 s each on 16 vCPUs (Intel Xeon)."]}